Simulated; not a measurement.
{"material": "amorphous SiO₂/largely crystalline HfO₂ with an oxide layer of 75% La and 25% Li", "family": "dipole layers between amorphous silica and largely crystalline hafnia", "design": {"dopant": "La", "codopant": "Li", "share": 25}, "added_cations_1e14_per_cm2": {"La": 5.44, "Li": 1.81}, "method": "Learned potentials made this structure. NEP89 quenched the two films, and PET-MAD relaxed them, and then, with every mass set to 25 u, melted the middle of the stack at 5000 K, held it at 3200 K for 4.5 ps, cooled it to 1400 K in 9 ps and then to 100 K, and relaxed it. r²SCAN at 500 eV (PAW, Γ point, dipole correction) then relaxed it for up to 12 steps, towards 0.12 eV/Å. Atoms tagged 0 stayed where the potentials put them, and those tagged 2 moved as one body. The undoped stacks' and crystalline oxides' values were calculated beforehand in the DFT code, with the same PAW files. A threshold shift is the vacuum step of a blank, which is the same stack with a layer of HfO₂, less this stack's.", "check_against_measurements": "This method missed its check: for six elements, differences between mean shifts were 0.32 V off, where 0.25 was allowed and predicting no change gives 0.44. That supports a large change's direction, and not its size. The other quantities are unchecked. No measured shift was compared for Li.", "limits": "There is no silicon channel, gate metal or fixed charge, and the layer was put at the interface by hand. The potentials have no explicit long-range electrostatics. PET-MAD's energies favour large dipoles more than r²SCAN's do, so it probably exaggerates differences between layers. The slab's free faces can set its gap. The melt's height is fixed by an assumed volume for each oxide, which the added thickness mostly repeats.", "note": "This is one small glass. Its step scatters from glass to glass by 0.6 to 1.2 V, depending on the layer, so only the mean of many is a prediction. A state's shares are as the DFT code divides it among the atoms, and another division would give other shares.", "zero_of_the_shifts": "The blank only adds HfO₂ to HfO₂, which should shift nothing, yet its vacuum step lies 0.26 ± 0.05 V from that of the stack with no layer, for an unknown cause. So the zero of these shifts is unsure by about that much, and those from the blank were mostly more negative than the measured ones.", "threshold_shift_of_all_cells_V": {"mean": -0.738, "standard_error": 0.068, "cells": 127, "mean_from_the_stack_with_no_layer": -0.471}, "r2SCAN": {"vacuum_step_hafnia_less_silica_eV": -0.648, "slab_gap_eV": 4.072, "highest_filled_state_shares": {"O": 0.92, "Si": 0.05, "Hf": 0.0, "La": 0.0, "Li": 0.02}, "lowest_empty_state_shares": {"O": 0.14, "Si": 0.01, "Hf": 0.03, "La": 0.82, "Li": 0.0}, "threshold_shift_V": -0.936, "largest_force_left_eV_per_angstrom": 0.076, "dopants": {"La": {"effective_coordination_number": 5.62, "oxygen_bond_angstrom": 2.441, "share_of_its_oxygens_on_Si": 0.31, "share_of_its_oxygens_on_Hf": 0.77}, "Li": {"effective_coordination_number": 2.78, "oxygen_bond_angstrom": 1.936, "share_of_its_oxygens_on_Si": 0.5, "share_of_its_oxygens_on_Hf": 0.5}}, "Si_O_Si_bridges": 44, "oxygens_on_one_Si": 8, "O_O_bonds": 0}, "structure_from_the_learned_potentials": {"cell_angstrom": [10.5, 10.5, 29.0], "elements": "O O Si O O O O Si O O O Si O O O Si O Si Si O O O O O O O Si O Si Si O O O Si O O Si O Si O Si O O O O Si O O Si O Si O O O O Si O O Si O O Si Si O O Si Si O Si Si O O O Hf O Hf O Hf Hf Hf Hf Hf O O O O O Hf O O O O O O O Hf O Hf O Hf O Hf O O Hf O Hf O Hf O O O Hf O O O O Hf O O O O O Hf O Hf Hf O O O Hf O Hf O O O O Hf O Hf O O O O O La O La Li O La La O O Li O La O La O O O", "tags": "011101100111100111110100110110010101000001100110000011000111101100001101111222121222221211121211222122211122121111222122121211211211111122222121111111111111111111", "positions_angstrom": [[8.967, 6.445, 8.278], [0.166, 10.496, 13.619], [1.152, 3.62, 11.969], [4.998, 6.836, 9.793], [9.405, 0.626, 8.164], [8.775, 6.683, 12.441], [9.078, 4.892, 10.384], [9.169, 3.607, 6.409], [5.308, 5.463, 5.45], [3.323, 3.444, 16.252], [7.637, 9.068, 12.399], [7.482, 7.551, 11.876], [4.348, 8.637, 11.667], [7.286, 8.563, 8.042], [1.901, 3.538, 7.691], [10.134, 0.871, 12.367], [7.945, 10.463, 10.146], [2.047, 4.347, 9.077], [9.452, 10.345, 9.576], [2.703, 9.415, 9.711], [4.008, 9.13, 7.531], [3.607, 4.74, 9.248], [6.119, 5.39, 7.883], [0.86, 5.498, 8.951], [3.418, 0.59, 11.501], [8.879, 2.963, 15.02], [3.455, 10.267, 8.526], [8.043, 4.26, 12.868], [2.985, 9.538, 11.297], [6.698, 5.622, 6.331], [3.082, 10.198, 5.369], [10.419, 0.292, 10.828], [2.336, 0.606, 7.702], [7.441, 0.053, 11.675], [7.866, 4.524, 5.984], [4.902, 2.818, 11.038], [9.377, 0.523, 6.537], [7.292, 7.122, 5.975], [1.704, 3.716, 6.088], [3.676, 7.601, 5.235], [1.979, 0.696, 6.108], [1.959, 8.904, 12.354], [6.057, 6.867, 12.235], [3.804, 6.419, 7.415], [4.608, 0.813, 9.049], [3.12, 5.387, 13.208], [5.925, 0.487, 11.581], [8.884, 2.026, 6.085], [8.414, 7.812, 8.952], [9.402, 3.874, 7.994], [4.685, 5.792, 8.606], [0.396, 0.261, 5.96], [1.563, 3.536, 10.414], [2.415, 3.923, 12.925], [2.661, 4.949, 5.525], [9.754, 5.168, 8.899], [0.123, 4.007, 5.727], [0.364, 2.313, 12.444], [7.684, 3.857, 14.457], [3.425, 6.183, 11.804], [7.635, 7.447, 10.299], [7.172, 8.71, 6.408], [9.084, 5.103, 11.983], [4.538, 5.106, 13.836], [8.358, 9.813, 6.039], [4.127, 9.036, 5.914], [3.829, 6.07, 5.832], [2.122, 2.226, 5.532], [4.686, 7.082, 11.341], [4.735, 1.304, 10.725], [5.762, 9.239, 5.742], [9.698, 8.761, 9.263], [6.07, 9.381, 17.818], [7.367, 9.67, 16.277], [1.341, 10.093, 17.597], [3.924, 9.4, 22.23], [0.423, 5.519, 23.71], [2.171, 1.564, 23.333], [5.608, 5.224, 19.557], [7.42, 4.156, 22.24], [3.336, 3.128, 18.345], [2.172, 6.816, 23.338], [9.162, 5.566, 21.758], [7.424, 7.964, 23.765], [9.16, 0.316, 21.747], [0.422, 7.962, 23.761], [3.888, 9.605, 19.773], [0.422, 4.153, 22.235], [7.664, 9.305, 20.116], [2.531, 7.555, 18.095], [4.365, 7.642, 16.24], [5.675, 8.286, 21.949], [9.024, 2.139, 18.893], [2.171, 5.565, 21.755], [8.461, 6.174, 18.95], [0.786, 8.116, 17.383], [7.42, 2.711, 23.762], [7.422, 9.402, 22.23], [9.168, 3.04, 21.946], [9.186, 4.147, 19.364], [9.171, 8.286, 21.946], [0.421, 9.401, 22.232], [7.416, 0.269, 23.704], [0.474, 4.435, 20.149], [8.538, 6.38, 16.862], [2.934, 0.4, 15.092], [9.168, 1.566, 23.332], [5.67, 3.04, 21.949], [2.071, 0.033, 19.49], [5.673, 5.568, 21.756], [0.472, 7.105, 19.361], [9.36, 4.264, 17.359], [0.983, 0.306, 15.605], [7.772, 7.819, 15.71], [3.923, 0.266, 23.703], [2.174, 3.037, 21.943], [0.422, 2.709, 23.756], [9.12, 7.936, 19.731], [5.669, 0.317, 21.745], [3.922, 7.961, 23.76], [7.282, 4.13, 20.138], [2.172, 8.286, 21.946], [4.107, 6.688, 19.779], [5.674, 6.815, 23.343], [4.347, 1.391, 18.021], [9.009, 2.031, 16.842], [5.67, 1.562, 23.333], [7.536, 5.173, 15.45], [3.836, 4.18, 20.096], [0.414, 0.269, 23.703], [4.55, 8.029, 18.261], [5.276, 3.992, 18.008], [2.111, 5.969, 19.632], [0.306, 9.638, 20.108], [2.079, 4.809, 18.024], [0.575, 2.115, 16.351], [7.419, 5.519, 23.72], [9.171, 6.817, 23.342], [3.919, 2.709, 23.762], [3.922, 4.153, 22.237], [2.169, 0.314, 21.75], [1.987, 1.919, 19.236], [3.922, 5.519, 23.712], [7.103, 1.258, 16.984], [9.307, 0.111, 16.125], [0.371, 7.846, 13.618], [2.107, 6.24, 14.145], [1.104, 4.346, 15.95], [5.394, 3.602, 12.641], [10.429, 6.546, 16.209], [6.113, 0.682, 19.28], [3.9, 8.906, 14.472], [5.88, 10.062, 15.012], [8.497, 1.01, 12.467], [9.508, 0.658, 19.986], [1.294, 8.715, 15.446], [4.933, 1.66, 15.746], [6.235, 3.16, 14.449], [5.122, 5.347, 16.034], [0.146, 4.885, 12.389], [9.241, 8.392, 17.801], [5.995, 6.549, 18.058]]}, "structure_after_r2SCAN": {"cell_angstrom": [10.5, 10.5, 29.0], "elements": "O O Si O O O O Si O O O Si O O O Si O Si Si O O O O O O O Si O Si Si O O O Si O O Si O Si O Si O O O O Si O O Si O Si O O O O Si O O Si O O Si Si O O Si Si O Si Si O O O Hf O Hf O Hf Hf Hf Hf Hf O O O O O Hf O O O O O O O Hf O Hf O Hf O Hf O O Hf O Hf O Hf O O O Hf O O O O Hf O O O O O Hf O Hf Hf O O O Hf O Hf O O O O Hf O Hf O O O O O La O La Li O La La O O Li O La O La O O O", "tags": "011101100111100111110100110110010101000001100110000011000111101100001101111222121222221211121211222122211122121111222122121211211211111122222121111111111111111111", "positions_angstrom": [[8.967, 6.445, 8.278], [0.338, 10.508, 13.504], [1.181, 3.637, 11.944], [5.052, 6.852, 9.75], [9.405, 0.626, 8.164], [8.82, 6.687, 12.412], [9.098, 4.883, 10.362], [9.169, 3.607, 6.409], [5.308, 5.463, 5.45], [3.692, 3.273, 16.121], [7.678, 9.072, 12.376], [7.529, 7.56, 11.871], [4.407, 8.656, 11.582], [7.286, 8.563, 8.042], [1.901, 3.538, 7.691], [10.19, 0.883, 12.323], [7.948, 10.476, 10.144], [2.05, 4.356, 9.07], [9.451, 10.349, 9.571], [2.692, 9.408, 9.69], [4.008, 9.13, 7.531], [3.61, 4.749, 9.244], [6.119, 5.39, 7.883], [0.86, 5.498, 8.951], [3.433, 0.57, 11.478], [9.136, 2.966, 14.849], [3.455, 10.267, 8.526], [8.127, 4.219, 12.747], [2.993, 9.518, 11.274], [6.698, 5.622, 6.331], [3.082, 10.198, 5.369], [10.442, 0.327, 10.777], [2.336, 0.606, 7.702], [7.47, 0.062, 11.681], [7.866, 4.524, 5.984], [4.919, 2.815, 11.012], [9.377, 0.523, 6.537], [7.292, 7.122, 5.975], [1.704, 3.716, 6.088], [3.676, 7.601, 5.235], [1.979, 0.696, 6.108], [2.021, 8.816, 12.32], [6.088, 6.903, 12.235], [3.804, 6.419, 7.415], [4.608, 0.813, 9.049], [3.269, 5.328, 13.107], [5.953, 0.513, 11.606], [8.884, 2.026, 6.085], [8.414, 7.812, 8.952], [9.402, 3.874, 7.994], [4.685, 5.792, 8.606], [0.396, 0.261, 5.96], [1.586, 3.531, 10.394], [2.453, 3.908, 12.893], [2.661, 4.949, 5.525], [9.754, 5.168, 8.899], [0.123, 4.007, 5.727], [0.348, 2.359, 12.386], [7.927, 3.868, 14.36], [3.493, 6.18, 11.73], [7.644, 7.434, 10.295], [7.172, 8.71, 6.408], [9.157, 5.132, 11.939], [4.706, 4.973, 13.644], [8.358, 9.813, 6.039], [4.127, 9.036, 5.914], [3.829, 6.07, 5.832], [2.122, 2.226, 5.532], [4.744, 7.099, 11.293], [4.747, 1.297, 10.721], [5.762, 9.239, 5.742], [9.692, 8.763, 9.266], [6.652, 9.255, 17.567], [7.836, 9.665, 15.994], [1.799, 10.176, 17.328], [4.558, 9.362, 21.943], [1.057, 5.481, 23.423], [2.806, 1.526, 23.046], [6.226, 5.114, 19.229], [8.054, 4.118, 21.953], [3.776, 3.064, 18.193], [2.807, 6.778, 23.051], [9.797, 5.528, 21.471], [8.059, 7.926, 23.478], [9.794, 0.277, 21.46], [1.056, 7.924, 23.473], [4.592, 9.552, 19.59], [1.056, 4.115, 21.948], [8.206, 9.274, 19.864], [3.024, 7.86, 18.133], [4.701, 7.545, 16.085], [6.309, 8.248, 21.662], [9.576, 2.161, 18.65], [2.805, 5.527, 21.467], [8.913, 6.172, 18.775], [1.258, 8.18, 17.244], [8.054, 2.673, 23.475], [8.056, 9.364, 21.943], [9.803, 3.002, 21.659], [9.775, 4.155, 19.127], [9.805, 8.248, 21.659], [1.055, 9.363, 21.944], [8.051, 0.231, 23.417], [1.11, 4.414, 19.844], [8.911, 6.404, 16.676], [3.312, 0.363, 14.837], [9.802, 1.527, 23.045], [6.304, 3.001, 21.661], [2.746, 0.006, 19.156], [6.308, 5.53, 21.469], [0.944, 7.0, 19.073], [9.804, 4.324, 17.126], [1.369, 0.334, 15.376], [8.535, 7.9, 15.322], [4.558, 0.228, 23.416], [2.808, 2.998, 21.656], [1.056, 2.671, 23.468], [9.65, 7.891, 19.51], [6.303, 0.278, 21.457], [4.557, 7.922, 23.473], [7.873, 4.052, 19.858], [2.806, 8.248, 21.659], [4.73, 6.581, 19.449], [6.308, 6.777, 23.056], [4.652, 1.216, 17.938], [9.417, 2.028, 16.63], [6.304, 1.524, 23.046], [7.866, 5.238, 15.27], [4.462, 4.097, 19.849], [1.048, 0.23, 23.416], [5.113, 7.976, 18.036], [5.79, 3.829, 17.741], [2.675, 6.031, 19.405], [0.984, 9.573, 19.802], [2.79, 4.951, 17.757], [0.936, 2.158, 16.047], [8.053, 5.481, 23.433], [9.805, 6.778, 23.055], [4.553, 2.67, 23.475], [4.556, 4.114, 21.95], [2.803, 0.275, 21.463], [2.377, 1.891, 19.034], [4.556, 5.48, 23.425], [7.523, 1.191, 16.78], [9.742, 0.124, 15.963], [0.435, 7.766, 13.715], [2.363, 6.19, 14.13], [1.533, 4.388, 15.814], [5.603, 3.59, 12.544], [10.86, 6.569, 16.066], [6.657, 0.579, 19.066], [4.143, 8.818, 14.303], [6.256, 9.973, 14.826], [8.553, 0.987, 12.477], [10.271, 0.719, 19.705], [1.689, 8.728, 15.281], [5.291, 1.533, 15.61], [6.467, 3.207, 14.446], [5.398, 5.217, 15.84], [0.222, 4.949, 12.349], [9.72, 8.406, 17.604], [6.594, 6.441, 17.678]]}, "run_times": ["melt and quench of 2 cells with the learned potential PET-MAD, 64 runs (162 atoms): 2,010 to 5,324 s each on 4 vCPUs (AMD EPYC, Intel Xeon).", "r²SCAN relaxation, 127 runs (162 atoms): 122 to 1,111 s each on 16 vCPUs (AMD EPYC, Intel Xeon).", "HSE06 single point, 4 runs (162 atoms): 418 to 564 s each on 16 vCPUs (AMD EPYC)."]}